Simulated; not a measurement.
{"formula": "Ce3Cu4Ge4", "space_group": "Immm", "property": "orbital make-up of the electronic states", "method": {"name": "r²SCAN, with Löwdin's projections of the states", "program": "our DFT code", "known_error": "In our tests on 61 crystals, our DFT code and VASP agreed within 0.05 eV on a centre and 1 point on a share nine times in ten, but another choice of orbitals often changes a share by 10 to 60% of itself, and typically moves a centre by 0.1 eV, or by 0.3 for an early metal's d and 0.7 for a metal's p."}, "notes": ["Our DFT code projects the states on free atoms' orbitals, made orthogonal by Löwdin's method, and our own script averages over energy, so counts and shares are approximate.", "A shell's centre is the mean energy of the middle 80% of its filled states, over all its element's atoms, and its marks are the means around their 10% and 90% points. Its count includes its share of the bonds, so a formally empty shell has one too.", "Energies are from the Fermi level, and states are counted down to −12 eV, or −17 for Ce 5d, Ge 4s and Ge 4p. A shell may have gaps between its marks, so its centre is a mean and needn't be a level. Weight in a distant band can pull a mark far out, and the centre too.", "Densities of states are of both spins, and are converged to about 5%, except beside narrow peaks and in dips. Those at the Fermi level are averaged over about 0.1 eV, so beside a steep edge they take in its tail.", "The rest of the states lies in shells that aren't named, such as most elements' outer s, or in no orbital, as between the atoms. Most metals' empty p shells aren't projected on, so their neighbours' counts and shares take in part of that weight.", "The d shell of Ce is wide enough to take in part of the neighbours' states, so its weight in the filled states and at the Fermi level can be too high.", "These states are calculated without spin–orbit coupling, which would split Ce 4f.", "The remaining notes are on the crystal's structure and ground state.", "r²SCAN leaves the 4f electron of trivalent Ce at the Fermi level, which can make an insulator a metal. A partly filled 4f shell has several states in r²SCAN, and a calculation can end in one that is up to 0.1 eV per atom above the lowest.", "r²SCAN can give a metal moments that are too large, or that the real one lacks, and can choose the wrong order."], "caution": "The crystal's structure or ground state is in some doubt; see the notes after the results.", "structure": {"cell": {"a": 4.357, "b": 6.686, "c": 14.253}, "sites": [["Ce", "2a", 0, 0, 0], ["Ce", "4j", 0.5, 0, 0.3651], ["Cu", "8l", 0, 0.3155, 0.3354], ["Ge", "4h", 0, 0.1869, 0.5], ["Ge", "4i", 0, 0, 0.2162]], "relaxed_in": "r²SCAN", "starting_structure": "a calculated one from the Materials Project"}, "values": {"filled_shells": {"Ce 5d": {"electrons_per_atom": 2.4, "centre_eV": -2.61, "lower_mark_eV": -7.6, "upper_mark_eV": -0.5}, "Ce 4f": {"electrons_per_atom": 1.1, "centre_eV": -0.38, "lower_mark_eV": -2.0, "upper_mark_eV": -0.1}, "Cu 3d": {"electrons_per_atom": 9.7, "centre_eV": -3.13, "lower_mark_eV": -3.9, "upper_mark_eV": -2.1}, "Ge 4s": {"electrons_per_atom": 1.4, "centre_eV": -8.58, "lower_mark_eV": -9.9, "upper_mark_eV": -4.4}, "Ge 4p": {"electrons_per_atom": 3.1, "centre_eV": -2.53, "lower_mark_eV": -5.0, "upper_mark_eV": -0.8}}, "states_at_the_fermi_level_per_eV_per_atom": 0.65, "mean_states_per_eV_per_atom_in_ranges_from_the_fermi_level": {"−1.5 to 0 eV": 0.76, "−0.3 to 0 eV": 0.86, "0 to 0.3 eV": 0.3, "0 to 1.5 eV": 1.73}, "shares_at_the_fermi_level_percent": {"Ce 4f": 70, "Ce 5d": 14, "Ge 4p": 9, "Cu 3d": 4, "the rest": 2}, "states_at_the_fermi_level_per_eV_per_atom_of_its_element": {"Ce 5d": 0.34, "Ce 4f": 1.67, "Cu 3d": 0.069, "Ge 4s": 0.009, "Ge 4p": 0.16}}, "ground_state": {"method": "r²SCAN", "program": "our DFT code", "energy_above_hull_meV_per_atom": 24, "magnetic_order": "antiferromagnetic", "kind_of_order_is_decided_in_this_method": false}, "notes_on_the_results": {"notes": ["Within 1.5 eV of the Fermi level the density of states, per eV and atom and averaged over about 0.1 eV, is highest (5.73) at the upper end of that range. Within 1.5 eV of the Fermi level it is lowest (0.22) at +0.20 eV.", "The remaining notes are on the crystal's structure and ground state.", "Another structure of this formula, one from OQMD in space group Immm too but with its atoms arranged differently, lies 22 meV per atom below the crystal.", "The magnetic order is undecided, since the states that were compared may fill their orbitals differently."]}, "run_times": {"this_property": ["Our DFT code, r²SCAN single point with density of states (22 atoms, 180 k-points, 968-point k-mesh for the density of states, spin-polarised): 10 min on 32 vCPUs (AMD EPYC).", "Our DFT code, r²SCAN single point with density of states (22 atoms, 567 k-points, 968-point k-mesh for the density of states, spin-polarised): 38 min on 16 vCPUs (AMD EPYC).", "Together these used 16 vCPU-hours."]}}